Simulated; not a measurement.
{"formula": "Sr2TiO4", "space_group": "P2_1/c", "property": "orbital make-up of the electronic states", "method": {"name": "r²SCAN, with Löwdin's projections of the states", "program": "our DFT code", "known_error": "In our tests on 61 crystals, our DFT code and VASP agreed within 0.05 eV on a centre and 1 point on a share nine times in ten, but another choice of orbitals often changes a share by 10 to 60% of itself, and typically moves a centre by 0.1 eV, or by 0.3 for an early metal's d and 0.7 for a metal's p."}, "notes": ["Our DFT code projects the states on free atoms' orbitals, made orthogonal by Löwdin's method, and our own script averages over energy, so counts and shares are approximate.", "A shell's centre is the mean energy of the middle 80% of its filled states, over all its element's atoms, and its marks are the means around their 10% and 90% points. Its count includes its share of the bonds, so a formally empty shell has one too.", "What a shell has below the lowest energy that is counted, as in the 2s bands of N, O and F, is left out, so its count can be short.", "Energies are from the valence-band top, and states are counted down to −12 eV. A shell may have gaps between its marks, so its centre is a mean and needn't be a level. Weight in a distant band can pull a mark far out, and the centre too.", "The shares of the highest filled and the lowest empty state are means over any states that are degenerate with them. Those within 0.3 eV can differ, since a flatter band nearby can outweigh that state.", "The rest of the states lies in shells that aren't named, such as most elements' outer s, or in no orbital, as between the atoms. At the lowest empty state it is so large that the named shells are a poor description. Most metals' empty p shells aren't projected on, so their neighbours' counts and shares take in part of that weight.", "The empty d shell of Sr is projected on for the shares, and not for the counts.", "The d shell of Sr is wide enough to take in part of the neighbours' states, so its weight in the filled states can be too high.", "The remaining notes are on the crystal's structure and ground state.", "In a wide-gap oxide of Ti, V, Nb, Ta, Mo or W, the gap in r²SCAN is typically 0 to 15% below the measured edge of absorption, by our tests."], "values": {"filled_shells": {"Ti 3d": {"electrons_per_atom": 2.1, "centre_eV": -2.1, "lower_mark_eV": -2.6, "upper_mark_eV": -1.5}, "O 2p": {"electrons_per_atom": 5.1, "centre_eV": -1.44, "lower_mark_eV": -2.4, "upper_mark_eV": -0.4}}, "shares_within_0.3_eV_of_the_valence_band_top_percent": {"O 2p": 94, "Sr 4d": 3, "Ti 3d": 1, "the rest": 2}, "shares_within_0.3_eV_of_the_conduction_band_bottom_percent": {"Ti 3d": 59, "Sr 4d": 21, "O 2p": 11, "the rest": 9}, "shares_of_the_highest_filled_state_percent": {"O 2p": 96, "Sr 4d": 1, "Ti 3d": 1, "the rest": 2}, "shares_of_the_lowest_empty_state_percent": {"Ti 3d": 20, "Sr 4d": 19, "O 2p": 7, "the rest": 55}}, "structure": {"cell": {"a": 5.956, "b": 7.296, "c": 11.12, "beta": 116.27}, "sites": [["Sr", "4e", 0.0107, 0.0014, 0.2974], ["Sr", "4e", 0.2877, 0.6541, 0.5668], ["Ti", "4e", 0.3548, 0.2176, 0.5832], ["O", "4e", 0.1425, 0.1651, 0.1366], ["O", "4e", 0.2648, 0.5175, 0.0547], ["O", "4e", 0.2839, 0.1667, 0.9249], ["O", "4e", 0.3147, 0.7443, 0.7991]], "relaxed_in": "r²SCAN", "starting_structure": "a guess, made by putting other elements into another crystal's structure, and relaxing or resizing it with learned potentials"}, "ground_state": {"method": "r²SCAN", "program": "our DFT code", "energy_above_hull_meV_per_atom": 34, "magnetic_order": "none"}, "notes_on_the_results": {"notes": ["The remaining notes are on the crystal's structure and ground state.", "The crystal lies 34 meV per atom above another structure of this formula, a measured one (COD 1517788) in space group I4/mmm."]}, "run_times": {"this_property": ["Our DFT code, r²SCAN single point with density of states, 2 runs (28 atoms, 60 k-points, 480-point k-mesh for the density of states): 65 to 76 s each on 16 vCPUs (AMD EPYC).", "Of these, the runs added for the analysis of the shells (methods run: r²SCAN) used 17 vCPU-minutes.", "Of these, the runs added for the analysis of the band edges (methods run: r²SCAN) used 20 vCPU-minutes.", "A calculation may also rest on runs that weren't added for it."]}}